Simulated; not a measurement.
{"formula": "AuRh(SO4)2", "space_group": "C2/m", "property": "spin–orbit splittings at the band edges", "method": {"name": "r²SCAN with spin–orbit coupling", "program": "dft", "known_error": "In our tests on 11 semiconductors with no atom heavier than tellurium, r²SCAN's split-off energies were typically 5% under the measured ones (in Carrier and Wei, arXiv:cond-mat/0403409), while its gaps are usually too narrow, and its spin splittings have had only one test against measurement (Sakano et al., arXiv:1205.3005)."}, "notes": ["The bands, and so the gap, were made self-consistent with spin–orbit coupling, with no atom moved.", "The crystal has an inversion, which with time reversal keeps every level twofold, so no band's spins are split.", "Coordinates of k are in the reciprocal axes of the conventional cell.", "The remaining notes are on the crystal's structure and ground state.", "In our tests on compounds of Rh, Ir, Pd, Pt or Au with oxygen or a halogen, the gap in r²SCAN was typically 30 to 50% narrower than HSE06's, which may itself be too wide.", "With spin–orbit coupling a gap in r²SCAN is usually too narrow, so it needn't be nearer the real one than the gap without."], "structure": {"cell": {"a": 8.079, "b": 5.206, "c": 8.03, "beta": 98.53}, "sites": [["Au", "2a", 0, 0, 0], ["Rh", "2c", 0, 0, 0.5], ["S", "4i", 0.3324, 0, 0.3069], ["O", "4i", 0.2349, 0, 0.1384], ["O", "4i", 0.2383, 0, 0.4507], ["O", "8j", 0.0578, 0.268, 0.6831]], "relaxed_in": "r²SCAN", "starting_structure": "a calculated one from the Alexandria database"}, "values": {"r²SCAN_gap_without_the_coupling_eV": 1.36, "r²SCAN_gap_with_the_coupling_eV": 1.21, "valence_top_at": "near k = (0.04, 0.53, −0.02)", "conduction_bottom_at": "zone-boundary point k = (0.5, 0.5, 0)", "valence_spin_splitting_meV": 0, "valence_spin_splitting_coefficient_α_eV_Å": 0, "conduction_spin_splitting_meV": 0, "conduction_spin_splitting_coefficient_α_eV_Å": 0}, "ground_state": {"method": "r²SCAN", "program": "dft", "energy_above_hull_meV_per_atom": 67, "magnetic_order": "none"}, "notes_on_the_results": {"notes": ["Without the coupling, neither edge is a threefold level that lies clear of the other bands, so no split-off energy is given."]}, "run_times": {"this_property": ["r²SCAN+SOC single point with band energies (12 atoms, 64 k-points, with a search for the band edges over many further k-points): 11 s on 16 vCPUs (AMD EPYC)."]}}